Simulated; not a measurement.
{"conductor": "NiAl (CsCl type)", "boundary": "Σ3 (111)[1-10] symmetric tilt boundary", "disorientation_deg": 60.0, "guest": "Ti in place of Al", "series": ["The resistance that guests add to the Σ3 (111)[1-10] symmetric tilt boundary of NiAl (CsCl type)", "The resistance that Ti adds to conductors' grain boundaries"], "method": "Landauer transmission at zero bias between two semi-infinite perfect crystals, from plane-wave PAW DFT in our DFT code, in r²SCAN, PBEsol and LAK (the meta-GGA of Lebeda, Aschebrock and Kümmel), all on one structure. The junction's potential comes from a slab of 61 atoms, with about 15 Å or more of each crystal, k-points that span 38 Å or more, a Gaussian smearing of 0.1 eV and no search for lower electronic states. Each crystal's potential comes from a bulk run of its own. The plane waves fade out smoothly around 480 eV in r²SCAN, 360 eV in PBEsol and 570 eV in LAK. The conductance per area, G, is averaged over the electrons' energies at 300 K, with the atoms at rest, and is summed over 1,142 inequivalent k-points in r²SCAN, which the program refined. With G₁ and G₂ the perfect crystals' ballistic conductances, the specific resistance is 1/G − (1/G₁ + 1/G₂)/2, a formula that takes the arriving electrons' directions to be randomised. 1 fΩ m² is 10⁻¹⁵ Ω m². Those sizes and methods are of the cell with 7.04 guests per nm². The clean boundary has the same cutoffs, in its own repeat.", "structure_found_by": "The clean boundary is flat, ordered and at 0 K. 665 trials on interatomic potentials, ranked by the learned potential PET-MAD, proposed its forms, at the crystal's own composition. r²SCAN relaxed the best in a periodic bicrystal, whose boundaries are about 14 Å apart, and this is the lowest that ended soundly, or the simplest that ties with it. It was then set between two perfect crystals at r²SCAN's lattice, which were held at the offset of that bicrystal's grains, and r²SCAN relaxed the 21 Å between them again, in a slab with about 7 Å or more of each. At 1.76 guests per nm², a learned potential proposed the guest's sites, r²SCAN relaxed 3 of them, and the lowest sound one was taken. Each denser cell starts from that site in a smaller repeat, with no new search, so it needn't be the lowest form at its coverage, and whether it would form wasn't calculated. Every cell was relaxed as a bicrystal with guests at one of its two boundaries, whose grains could part and slide, and then between perfect crystals as the clean one was. The guests are an ordered array, and not a random one. The dilute guest had no moment over 0.1 μB, so no cell has spin.", "tests": "On 15 ordered grain boundaries in 11 conductors, 25 Å of each crystal in the slab changed the resistance by at most 0.5%. Relaxing a region about 10 Å thicker around each of those boundaries changed its resistance by at most 2%. As a second code, SIESTA with TBtrans repeated 200 of our smaller ordered boundaries in PBEsol, on the same structures and by the same formula. Of those, 95 had a guest, and 183 were drawn at random. It gave no result on 2 more. Our DFT code's whole resistance differed from SIESTA's by a median 1.3%, and by at most 20%. In seven null tests, in which the guest was the host's own atom in a shaken supercell, the resistance came within 1.5% of the clean boundary's, and our margin for a real change is twice that. Without the refined run, what the guests add in the main method moved by a median 0.2% of the clean boundary's resistance, and by at most 3%, in 51 cells of 19 cases. A null test at copper's coherent twin was then 3.6% off, so without that run the margin is 7% at a boundary that reflects under a tenth.", "lab_check": "We found no usable measurement of what a known amount of an impurity adds to a boundary's resistance. On elemental metals' clean boundaries this method missed its lab check, as in earlier studies, since real polycrystals resisted up to several times as much.", "the_dilute_site": {"about": "In r²SCAN, PBEsol and RPBE, on r²SCAN's structures, scaled to each method's lattice, at a fixed length and at 0 K. A negative energy favours the boundary over the guest's lowest such site in the bulk. In 20 tests, twice the area moved such an energy by about 0.04 eV on average (3 to 6% of the mean size), and by 0.2 eV at most. The lab check above isn't of these energies.", "sort": "in place of Al", "distance_from_the_boundary's_plane_A": 1.62, "segregation_energy_eV": {"r²SCAN": -0.36, "PBEsol": -0.3, "RPBE": -0.29}}, "by_coverage": [{"guests_per_nm2": 1.76, "guests'_spacing_along_their_rows_and_between_those_A": [8.1, 7.0], "doubts": ["Some of these results are doubtful; see the notes after them."], "results": {"r²SCAN": {"specific_resistance_fOhm_m2": 0.821, "conductance_per_fOhm_m2": 0.5728, "perfect_crystal's_ballistic_conductance_per_fOhm_m2": 1.08, "percent_of_channels_reflected": 47.0, "program's_estimate_of_the_k_sum's_error_in_the_conductance_percent": 0.8}, "PBEsol": {"specific_resistance_fOhm_m2": 0.808, "conductance_per_fOhm_m2": 0.5782, "perfect_crystal's_ballistic_conductance_per_fOhm_m2": 1.08, "percent_of_channels_reflected": 46.7, "program's_estimate_of_the_k_sum's_error_in_the_conductance_percent": 0.6}, "LAK": {"specific_resistance_fOhm_m2": 0.829, "conductance_per_fOhm_m2": 0.5696, "perfect_crystal's_ballistic_conductance_per_fOhm_m2": 1.08, "percent_of_channels_reflected": 47.2, "program's_estimate_of_the_k_sum's_error_in_the_conductance_percent": 0.7}}, "clean_boundary's_specific_resistance_fOhm_m2": {"r²SCAN": 0.7, "PBEsol": 0.679, "LAK": 0.718}, "added_resistance_fOhm_m2": {"r²SCAN": 0.121, "PBEsol": 0.128, "LAK": 0.111}, "added_as_percent_of_the_clean": {"r²SCAN": 17, "PBEsol": 19, "LAK": 15}, "agreement": "All 3 methods with a value have it raise the resistance, by 15% to 19%.", "in_r²SCAN": {"guest's_neighbours_within_1.25_times_its_shortest_bonds_A": {"Ni": [2.4, 2.4, 2.4, 2.53, 2.53, 2.53, 2.61], "Al": [2.91, 2.91, 2.91]}, "widening_over_the_clean_boundary_A": 0.01, "grains'_slide_from_the_start_A": 0.0, "largest_change_in_a_distance_under_3.5_A_from_the_start_A": 0.0, "guest's_Bader_charge_e": 1.4}, "notes_on_the_results": {"doubts": ["In r²SCAN and PBEsol and LAK this cell or the clean one lacks the second, refined self-consistent run, so their difference is less sure."]}}, {"guests_per_nm2": 3.52, "guests'_spacing_along_their_rows_and_between_those_A": [4.0, 7.0], "doubts": ["Some of these results are doubtful; see the notes after them."], "results": {"r²SCAN": {"specific_resistance_fOhm_m2": 0.929, "conductance_per_fOhm_m2": 0.5389, "perfect_crystal's_ballistic_conductance_per_fOhm_m2": 1.08, "percent_of_channels_reflected": 50.1, "program's_estimate_of_the_k_sum's_error_in_the_conductance_percent": 0.6}, "PBEsol": {"specific_resistance_fOhm_m2": 0.919, "conductance_per_fOhm_m2": 0.5429, "perfect_crystal's_ballistic_conductance_per_fOhm_m2": 1.08, "percent_of_channels_reflected": 49.9, "program's_estimate_of_the_k_sum's_error_in_the_conductance_percent": 0.6}, "LAK": {"specific_resistance_fOhm_m2": 0.932, "conductance_per_fOhm_m2": 0.5378, "perfect_crystal's_ballistic_conductance_per_fOhm_m2": 1.08, "percent_of_channels_reflected": 50.2, "program's_estimate_of_the_k_sum's_error_in_the_conductance_percent": 0.7}}, "clean_boundary's_specific_resistance_fOhm_m2": {"r²SCAN": 0.7, "PBEsol": 0.679, "LAK": 0.718}, "added_resistance_fOhm_m2": {"r²SCAN": 0.23, "PBEsol": 0.24, "LAK": 0.215}, "added_as_percent_of_the_clean": {"r²SCAN": 33, "PBEsol": 35, "LAK": 30}, "agreement": "All 3 methods with a value have it raise the resistance, by 30% to 35%.", "in_r²SCAN": {"guest's_neighbours_within_1.25_times_its_shortest_bonds_A": {"Ni": [2.4, 2.4, 2.41, 2.52, 2.52, 2.52, 2.61], "Al": [2.92, 2.92, 2.92, 2.99, 2.99]}, "widening_over_the_clean_boundary_A": 0.02, "grains'_slide_from_the_start_A": 0.02, "largest_change_in_a_distance_under_3.5_A_from_the_start_A": 0.05, "guest's_Bader_charge_e": 1.39}, "notes_on_the_results": {"doubts": ["In r²SCAN and PBEsol and LAK this cell or the clean one lacks the second, refined self-consistent run, so their difference is less sure."]}}, {"guests_per_nm2": 7.04, "guests'_spacing_along_their_rows_and_between_those_A": [4.0, 3.5], "doubts": ["Some of these results are doubtful; see the notes after them."], "results": {"r²SCAN": {"specific_resistance_fOhm_m2": 1.3, "conductance_per_fOhm_m2": 0.45, "perfect_crystal's_ballistic_conductance_per_fOhm_m2": 1.08, "percent_of_channels_reflected": 58.4, "program's_estimate_of_the_k_sum's_error_in_the_conductance_percent": 0.7}, "PBEsol": {"specific_resistance_fOhm_m2": 1.3, "conductance_per_fOhm_m2": 0.449, "perfect_crystal's_ballistic_conductance_per_fOhm_m2": 1.08, "percent_of_channels_reflected": 58.6, "program's_estimate_of_the_k_sum's_error_in_the_conductance_percent": 0.7}, "LAK": {"specific_resistance_fOhm_m2": 1.28, "conductance_per_fOhm_m2": 0.4522, "perfect_crystal's_ballistic_conductance_per_fOhm_m2": 1.08, "percent_of_channels_reflected": 58.1, "program's_estimate_of_the_k_sum's_error_in_the_conductance_percent": 0.7}}, "clean_boundary's_specific_resistance_fOhm_m2": {"r²SCAN": 0.7, "PBEsol": 0.679, "LAK": 0.718}, "added_resistance_fOhm_m2": {"r²SCAN": 0.597, "PBEsol": 0.625, "LAK": 0.567}, "added_as_percent_of_the_clean": {"r²SCAN": 85, "PBEsol": 92, "LAK": 79}, "agreement": "All 3 methods with a value have it raise the resistance, by 79% to 92%.", "in_r²SCAN": {"guest's_neighbours_within_1.25_times_its_shortest_bonds_A": {"Ni": [2.4, 2.4, 2.4, 2.5, 2.5, 2.5, 2.61], "Al": [2.93, 2.93, 2.93, 2.98, 2.98, 2.98]}, "widening_over_the_clean_boundary_A": 0.04, "grains'_slide_from_the_start_A": 0.01, "largest_change_in_a_distance_under_3.5_A_from_the_start_A": 0.11, "guest's_Bader_charge_e": 1.38}, "notes_on_the_results": {"doubts": ["In r²SCAN and PBEsol and LAK this cell or the clean one lacks the second, refined self-consistent run, so their difference is less sure."]}}], "the_boundary": {"about": "In r²SCAN, for the clean boundary in the periodic bicrystal. A bond joins unlike atoms within 3.1 Å. An atom is disturbed if its neighbours lie, as a root mean square, over a tenth of the shortest bond from their places in either grain.", "lattice_constants_A": [2.864, 2.864, 2.864], "energy_J_m2": 0.834, "excess_volume_A3_per_A2": 0.34, "repeat's_area_A2": 14.2, "the_boundary's_plane_is": "a mirror", "disturbed_atoms_per_nm2": 35.2, "net_bonds_missing_per_nm2": 14.1, "shortest_distances_A": {"bicrystal": {"Al–Al": 2.83, "Al–Ni": 2.34, "Ni–Ni": 2.36}, "bulk": {"Al–Al": 2.86, "Al–Ni": 2.48, "Ni–Ni": 2.86}}}, "structure_at_7.04_guests_per_nm2": {"guest's_place_among_the_atoms_between_counted_from_0": 10, "repeat_in_the_plane_A": [[4.05, 0.0, 0.0], [2.025, 3.5074, 0.0]], "lower_crystal": {"fills_the_heights_below_A": 3.072, "vectors_A": [[-2.025, 3.5074, 0.0], [-4.05, 0.0, 0.0], [-2.025, 1.1691, 1.6534]], "atoms_A": [["Ni", 3.041, 1.758, 4.312], ["Al", 3.041, 1.758, 6.792]]}, "atoms_between_A": [["Al", 5.065, 2.927, 3.481], ["Ni", 3.04, 1.758, 4.315], ["Al", 1.015, 0.589, 5.134], ["Ni", 5.065, 2.927, 5.962], ["Al", 3.04, 1.758, 6.799], ["Ni", 1.015, 0.589, 7.596], ["Al", 5.065, 2.927, 8.47], ["Ni", 3.04, 1.758, 9.284], ["Al", 1.015, 0.589, 10.058], ["Ni", 5.065, 2.927, 11.01], ["Ti", 3.04, 1.758, 11.898], ["Ni", 1.015, 0.589, 12.421], ["Al", 5.065, 2.927, 13.662], ["Ni", 1.015, 0.589, 14.765], ["Al", 3.04, 1.758, 15.37], ["Ni", 5.065, 2.927, 16.206], ["Al", 1.015, 0.589, 17.125], ["Ni", 3.04, 1.758, 17.903], ["Al", 5.066, 2.927, 18.733], ["Ni", 1.016, 0.589, 19.587], ["Al", 3.041, 1.758, 20.388], ["Ni", 5.066, 2.927, 21.224], ["Al", 1.016, 0.589, 22.051], ["Ni", 3.041, 1.758, 22.869], ["Al", 5.066, 2.928, 23.704]], "upper_crystal": {"fills_the_heights_above_A": 24.112, "vectors_A": [[2.025, -3.5074, 0.0], [4.05, 0.0, 0.0], [2.025, -1.1691, 1.6534]], "atoms_A": [["Ni", 3.041, 1.758, 17.912], ["Al", 3.041, 1.758, 20.392]]}}, "run_times": ["r²SCAN relaxation between two leads, in our DFT code, 2 runs (41 atoms): 14 to 161 s each on 16 vCPUs (AMD EPYC, Intel Xeon).", "r²SCAN relaxation of a bicrystal and its third vector, in our DFT code (128 atoms): 11 s on one H100.", "r²SCAN relaxation of a bicrystal and its third vector, in our DFT code (128 atoms): 12 s on 32 vCPUs (AMD EPYC).", "r²SCAN relaxation between two leads, in our DFT code, 2 runs (82 to 164 atoms): 14 to 15 s each on one H100.", "r²SCAN transmission in our DFT code, 2 runs (122 to 244 atoms): 85 to 212 s each on one H100.", "PBEsol transmission in our DFT code, 2 runs (122 to 244 atoms): 71 to 173 s each on one H100.", "LAK transmission in our DFT code, 2 runs (122 to 244 atoms): 91 to 247 s each on one H100.", "r²SCAN transmission in our DFT code, 2 runs (61 atoms): 159 to 1,480 s each on 16 vCPUs (Intel Xeon, Intel Xeon 6975P-C).", "PBEsol transmission in our DFT code, 2 runs (61 atoms): 201 to 676 s each on 16 vCPUs (Intel Xeon, Intel Xeon 6975P-C).", "LAK transmission in our DFT code, 2 runs (61 atoms): 148 to 1,588 s each on 16 vCPUs (AMD EPYC, Intel Xeon).", "r²SCAN relaxation of a bicrystal and its third vector, in our DFT code, 4 runs (32 to 64 atoms): 16 to 190 s each on 16 vCPUs (Intel Xeon)."]}